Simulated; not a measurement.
{"material": "amorphous Si₆₂C₃₈ at 2.430 g/cm³", "family": "covalent amorphous films", "design": {"base": "C", "second": "Si", "second_percent": 62, "third": null, "third_percent": 0, "fourth": null, "fourth_percent": 0, "packing": 97}, "nominal_atomic_percent": {"C": 38.0, "Si": 62.0}, "method": "One cell of this glass, which learned potentials quenched from the melt and DFT then relaxed. One cell's values scatter about the glass's. Springs hindered gas molecules from forming while it was hot, and where there is Si they also hinder any O from bonding to C or H. The density is an input. So fast a quench leaves far more dangling bonds than a real film has, and the composition may really crystallise or unmix. VASP then calculated the cells in r²SCAN+rVV10 at one k-point, without spin. A cell counts as relaxed if no force is over 0.15 eV/Å. A learned potential proposes how the ions follow a strain or a field, and directions in which it slides are pinned. That can leave one cell's modulus a fifth too high. The moduli are Voigt's averages, an upper bound. Neighbours are counted within 0.4 Å of the sum of their covalent radii but not across four-membered rings, and their means are over the atoms other than hydrogen. The mean bond length averages each kind of bond's median, and leaves out bonds to hydrogen. The formation energy is from the elements' crystals and molecules, whose runs had their own cutoff and k-meshes, with no correction. The electrons' responses are plain r²SCAN's. The spectrum is of independent electrons on a finer mesh, with the empty bands raised by HSE06's shift. The index is at 633 nm, from ε∞ in a finite field, with that spectrum's dispersion. A defect's absorption can pull a cell's index below √ε∞.", "check_against_measurements": {"summary": "Against measurements on deposited films, at their measured densities, this method's mean error, and its root-mean-square error in a change, were: Young's modulus 15% high and 31% (9 cases, and 4 with no value); index 31% high and 76% (10 cases, and 7 with no value); dielectric constant κ 4% low and 23% (13 cases, and 1 with no value). Over amorphous materials of all sorts, they were 1% high and 2% for 50 bond lengths, and 1% high and 13% for 53 coordination numbers. The index did no better than predicting no change. No formation energy or thermal conductivity was compared.", "properties": {"Young's modulus": {"bar": "missed, with an error in a change of 31%, against a bar of 22% and 143% for predicting no change", "least_change_taken_as_resolved": "37%"}, "dielectric constant κ": {"bar": "missed, with an error in a change of 23%, against a bar of 15% and 40% for predicting no change", "least_change_taken_as_resolved": "27%"}, "mean bond length": {"bar": "missed, with an error in a change of 2.7% among films, against a bar of 2% and 22% for predicting no change", "least_change_taken_as_resolved": "4%"}, "mean coordination number": {"bar": "missed, with an error in a change of 13% (15% among films), against a bar of 10% and 69% for predicting no change", "least_change_taken_as_resolved": "17%"}}, "failed": {"refractive index": "an error in a change of 76%, against a bar of 3.5% and 18% for predicting no change"}}, "atoms_in_the_cell": {"C": 38, "Si": 62}, "density_g_per_cm3": 2.43, "youngs_modulus_gpa": 160.874, "mean_coordination": 3.8, "mean_bond_length_angstrom": 2.018, "formation_energy_ev_per_atom": 0.28, "pressure_gpa": -3.76, "bulk_modulus_gpa": 82.424, "shear_modulus_gpa": 68.474, "hse06_gap_between_levels_at_gamma_ev": 0.568, "failures": ["It gave no response to a field. Its Born charges missed their sum rule by over 0.1 e an atom, as a stalled run's can, and it is left out."], "structure_from_the_learned_potential": {"cubic_cell_side_angstrom": 11.452, "positions_angstrom": {"C": [[7.737, 8.426, 1.298], [1.681, 7.47, 0.328], [7.127, 6.582, 10.397], [4.959, 0.42, 10.143], [1.71, 10.482, 7.402], [3.772, 6.068, 9.906], [1.2, 5.498, 9.595], [0.044, 8.335, 5.894], [4.785, 4.539, 1.318], [10.847, 9.462, 1.195], [2.727, 4.518, 7.211], [11.252, 0.222, 5.303], [10.111, 6.925, 10.968], [3.128, 3.533, 3.583], [9.036, 9.186, 10.08], [0.961, 1.895, 8.039], [2.346, 0.68, 3.666], [1.585, 5.954, 4.938], [1.799, 10.687, 0.981], [7.065, 9.986, 7.653], [9.855, 2.357, 7.114], [0.298, 10.854, 10.052], [11.052, 5.274, 7.166], [4.803, 7.786, 0.7], [3.33, 6.526, 2.792], [0.808, 3.09, 5.225], [8.086, 0.682, 9.362], [1.867, 4.326, 0.901], [3.411, 3.006, 9.652], [9.941, 10.406, 7.554], [8.153, 9.05, 5.141], [2.704, 7.531, 7.282], [8.996, 7.385, 7.655], [0.286, 8.181, 8.826], [3.089, 9.222, 9.87], [3.44, 1.765, 0.998], [6.198, 9.616, 10.441], [3.246, 1.692, 6.402]], "Si": [[4.482, 7.685, 6.69], [2.156, 10.63, 10.646], [3.26, 11.359, 6.612], [7.697, 10.641, 4.39], [0.342, 6.005, 3.534], [1.249, 0.274, 8.739], [9.795, 0.368, 3.891], [6.056, 3.792, 0.376], [1.995, 8.865, 8.342], [7.341, 6.833, 2.31], [11.426, 10.196, 6.444], [8.964, 0.712, 7.572], [6.891, 0.21, 6.657], [10.979, 3.823, 3.971], [2.541, 2.226, 4.706], [8.165, 6.084, 6.501], [1.26, 8.929, 1.454], [1.823, 6.076, 1.655], [7.636, 10.25, 9.47], [10.234, 1.552, 1.173], [0.037, 1.813, 6.305], [2.821, 8.289, 3.299], [1.816, 7.664, 5.57], [5.335, 3.343, 9.664], [11.088, 4.718, 9.032], [3.128, 5.257, 4.12], [9.978, 5.067, 11.243], [3.352, 3.435, 1.773], [4.222, 4.922, 6.129], [10.783, 2.524, 8.771], [7.755, 5.357, 0.351], [4.69, 10.099, 9.465], [4.629, 9.314, 1.877], [10.685, 9.827, 2.998], [3.498, 1.44, 10.675], [9.394, 1.505, 10.404], [11.434, 11.103, 0.444], [5.219, 9.812, 7.219], [6.46, 8.068, 11.358], [10.574, 7.893, 4.282], [3.384, 7.638, 10.934], [5.655, 10.904, 0.247], [6.937, 9.972, 2.149], [8.759, 7.343, 9.582], [0.453, 7.078, 10.369], [8.289, 7.336, 4.486], [10.597, 9.669, 9.18], [5.949, 5.95, 7.223], [8.538, 9.144, 6.936], [4.927, 6.296, 1.875], [1.141, 4.692, 6.19], [6.277, 1.285, 8.975], [2.783, 0.454, 1.949], [10.873, 7.22, 7.357], [2.553, 4.584, 10.563], [2.689, 2.741, 7.851], [9.678, 4.182, 6.27], [5.622, 5.709, 9.504], [0.909, 11.173, 3.933], [9.445, 8.527, 0.373], [2.599, 5.969, 8.39], [11.416, 3.695, 1.309]]}}, "structure_relaxed_by_dft": {"cubic_cell_side_angstrom": 11.452, "positions_angstrom": {"C": [[7.738, 8.429, 1.311], [1.688, 7.478, 0.32], [7.156, 6.58, 10.401], [4.961, 0.408, 10.167], [1.734, 10.496, 7.393], [3.793, 6.067, 9.887], [1.221, 5.537, 9.569], [0.036, 8.331, 5.887], [4.794, 4.521, 1.301], [10.842, 9.47, 1.203], [2.752, 4.539, 7.188], [11.208, 0.231, 5.292], [10.124, 6.949, 10.951], [3.089, 3.525, 3.531], [9.033, 9.197, 10.094], [0.976, 1.904, 8.041], [2.339, 0.663, 3.662], [1.592, 5.932, 4.921], [1.785, 10.709, 0.962], [7.042, 10.014, 7.691], [9.862, 2.377, 7.162], [0.277, 10.857, 10.033], [11.045, 5.281, 7.167], [4.802, 7.752, 0.684], [3.323, 6.513, 2.784], [0.8, 3.083, 5.22], [8.112, 0.69, 9.419], [1.884, 4.342, 0.839], [3.42, 3.025, 9.623], [9.934, 10.422, 7.557], [8.052, 9.051, 5.173], [2.716, 7.547, 7.256], [8.985, 7.395, 7.665], [0.292, 8.197, 8.814], [3.09, 9.211, 9.875], [3.408, 1.775, 0.968], [6.191, 9.612, 10.475], [3.256, 1.693, 6.385]], "Si": [[4.467, 7.661, 6.435], [2.134, 10.605, 10.624], [3.296, 11.347, 6.557], [7.523, 10.614, 4.458], [0.337, 5.985, 3.518], [1.247, 0.274, 8.73], [9.688, 0.223, 3.996], [6.102, 3.728, 0.428], [2.014, 8.868, 8.322], [7.341, 6.817, 2.332], [11.422, 10.189, 6.448], [8.961, 0.725, 7.6], [6.879, 0.253, 6.73], [10.946, 3.831, 3.989], [2.529, 2.245, 4.682], [8.147, 6.089, 6.496], [1.284, 8.932, 1.45], [1.831, 6.076, 1.635], [7.625, 10.261, 9.511], [10.288, 1.562, 1.277], [0.036, 1.819, 6.326], [2.83, 8.277, 3.318], [1.805, 7.635, 5.574], [5.351, 3.354, 9.691], [11.113, 4.731, 9.032], [3.138, 5.238, 4.111], [9.988, 5.083, 11.228], [3.32, 3.452, 1.738], [4.273, 4.935, 6.103], [10.825, 2.536, 8.806], [7.761, 5.348, 0.366], [4.699, 10.075, 9.47], [4.61, 9.272, 1.87], [10.681, 9.806, 3.006], [3.504, 1.469, 10.65], [9.463, 1.425, 10.487], [11.419, 11.109, 0.439], [5.22, 9.73, 7.232], [6.468, 8.055, 11.364], [10.587, 7.852, 4.26], [3.389, 7.627, 10.919], [5.656, 10.911, 0.296], [6.892, 9.96, 2.166], [8.756, 7.364, 9.587], [0.466, 7.106, 10.357], [8.317, 7.353, 4.481], [10.585, 9.66, 9.169], [5.948, 6.011, 7.256], [8.505, 9.159, 6.954], [4.932, 6.284, 1.876], [1.152, 4.689, 6.186], [6.292, 1.297, 9.023], [2.762, 0.473, 1.93], [10.867, 7.231, 7.359], [2.577, 4.607, 10.518], [2.723, 2.761, 7.823], [9.663, 4.185, 6.281], [5.654, 5.709, 9.512], [0.889, 11.181, 3.942], [9.44, 8.531, 0.382], [2.623, 5.996, 8.359], [0.031, 3.731, 1.243]]}}, "run_times": ["melt and quenches on learned NEPs in LAMMPS, and an anneal on PET-MAD-S 1.6, 6 runs (100 atoms): 4,095 to 4,164 s each on 4 vCPUs (AMD EPYC).", "r²SCAN+rVV10 relaxation in VASP, 6 runs (100 atoms): 285 to 917 s each on 16 vCPUs (AMD EPYC, Intel Xeon).", "r²SCAN response to a field in VASP, with no result, 3 runs: 55 to 70 s each on 16 vCPUs (AMD EPYC, Intel Xeon).", "r²SCAN+rVV10 elastic constants in VASP, 6 runs (100 atoms): 665 to 1,048 s each on 16 vCPUs (AMD EPYC, Intel Xeon).", "HSE06 levels in VASP, 4 runs (100 atoms): 97 to 497 s each on 16 vCPUs (AMD EPYC, Intel Xeon).", "r²SCAN optical spectrum in VASP, 4 runs (100 atoms): 431 to 607 s each on 16 vCPUs (AMD EPYC, Intel Xeon).", "r²SCAN response to a field in VASP (100 atoms): 1,439 s on 16 vCPUs (AMD EPYC).", "a step, with no result: 12,551 s on 16 vCPUs (AMD EPYC)."]}